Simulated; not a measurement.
{"formula": "NaSmP2S6", "space_group": "P2_1/c", "property": "an insulator's optical gap, which is its quasiparticle gap less the exciton's binding", "method": {"name": "G₀W₀ with the Bethe–Salpeter equation, starting from the crystal as relaxed in r²SCAN", "program": "dft", "as_run": ["Optical gap by G₀W₀ and the Bethe–Salpeter equation, in the DFT code, from r²SCAN's states on its structure from r²SCAN. Spin–orbit coupling, phonons and the ions' screening are left out."], "by_quantity": ["optical gap: G₀W₀ and the Bethe–Salpeter equation, for the lowest exciton, which may be dark or indirect; estimated for the indirect exciton, with the direct one at 4.00 eV"], "in_general": "The lowest singlet exciton's binding energy is taken off G₀W₀'s gap from r²SCAN, which copper can make 1 eV too low. Spin–orbit coupling, phonons and the ions' screening are left out. The result missed 45 measured optical gaps above 3 eV by 0.4 eV on average, against HSE06's 0.8. It was 0.3 eV too high in d⁰ and f⁰ oxides under 5 eV, probably partly because our basis is incomplete, and averaged 0.3 too low above 5 eV. The DFT code calculates the quasiparticle levels and solves the equation. Our own scripts extrapolate both in k-points and basis, subtract the binding from the gap, and use the Wannier–Mott formula for an exciton that is too wide.", "caveats": ["No parameter was fitted to measurement, but r²SCAN is G₀W₀'s usual start here because it came nearest to measured gaps in tests, which may have included this crystal.", "Our PAW files hold the 4f electrons of Sm in the core, as those of a trivalent ion, so its 4f moments and levels are left out unless a method treats that shell by name."]}, "notes": ["Optical gap by G₀W₀ and the Bethe–Salpeter equation, in the DFT code, from r²SCAN's states on its structure from r²SCAN. Spin–orbit coupling, phonons and the ions' screening are left out.", "The 4f electrons of Sm are held in the core, so this is the gap between the other bands, and any 4f level inside it is missed. There is no harder PAW file with that core, so every run has the usual one for Sm."], "values": {"optical_gap_by_G₀W₀_and_the_Bethe–Salpeter_equation_in_eV": "3.93 (estimated for the indirect exciton, with the direct one at 4.00 eV)", "energy_of_the_lowest_direct_exciton_by_G₀W₀_and_the_Bethe–Salpeter_equation_in_eV": 4, "excess_of_the_least_direct_gap_over_the_band_gap_by_G₀W₀_before_the_exciton_in_eV": 0.07, "binding_energy_of_the_exciton_that_the_optical_gap_counts_in_eV": 0.54, "band_gap_by_G₀W₀_before_the_exciton_in_eV": 4.47, "is_found_to_have_a_dark_or_weak_lowest_exciton_with_no_bright_line_within_0.4_eV_(counted_as_no_if_its_brightness_isn't_calculated)": false}, "structure": {"cell": {"a": 11.722, "b": 7.356, "c": 11.123, "beta": 111.6}, "sites": [["Na", "4e", 0.1425, 0.1114, 0.3764], ["Sm", "4e", 0.3473, 0.611, 0.5898], ["P", "4e", 0.1926, 0.6147, 0.2456], ["P", "4e", 0.3243, 0.1031, 0.7484], ["S", "4e", 0.0869, 0.5056, 0.3316], ["S", "4e", 0.1215, 0.6991, 0.0607], ["S", "4e", 0.2189, 0.2037, 0.131], ["S", "4e", 0.3049, 0.6863, 0.8523], ["S", "4e", 0.4065, 0.1866, 0.9348], ["S", "4e", 0.4492, 0.5207, 0.1868]], "relaxed_in": "r²SCAN", "starting_structure": "a measured one from the Crystallography Open Database"}, "notes_on_the_results": {"notes": ["Band gap by G₀W₀: 4.47 eV, indirect, from a point near k = (0.3, 0.3, −0.36) to Γ. The least direct gap is 4.54 eV, at Γ. Here k is in the reciprocal axes of the conventional cell.", "On r²SCAN's bands, all moved by one shift, the equation binds the lowest singlet exciton by 0.54 eV below the least direct gap, with an electronic permittivity of 4.71 in the random-phase approximation, after numerical corrections to the 0.50 and 0.50 eV that meshes of 12 and 24 k-points give. G₀W₀'s own levels, by a run on a coarse mesh, hardly change that.", "The lowest singlet is weak, with an oscillator strength of about 0.06 per nm³, under the 0.1 that counts as bright. It sets the optical gap all the same, since it can still absorb a little, by itself or with a phonon. The first bright line lies about 56 meV above it.", "Optical gap: 3.93 eV, with a numerical error of about 0.06 eV. That is an estimate of the indirect exciton's energy. Only the direct exciton is calculated, which lies at 4.00 eV, and the indirect one is taken to be bound as strongly. A compact exciton gains less from an indirect gap, so the real edge may lie somewhat higher. Light makes an indirect exciton only with a phonon, so absorption begins weakly."], "on_the_method": {"caveats": ["Optical gap: 3.93 eV, with a numerical error of about 0.06 eV. That is an estimate of the indirect exciton's energy."], "uncertainty_of_the_calculation": {"optical gap": "0.06 eV"}}}, "run_times": {"this_calculation": ["G₀W₀@r²SCAN quasiparticle energies with their ground state, 3 runs (40 atoms): from 35 s (2 k-points, 2,157 bands, 100 eV screening cutoff) to 1.9 min (2 k-points, 2,311 bands, 105 eV screening cutoff) on 16 vCPUs (Intel Xeon), summing to 3.8 min.", "G₀W₀@r²SCAN quasiparticle energies with their ground state, 3 runs (40 atoms): from 1.8 min (9 k-points, 2,157 bands, 100 eV screening cutoff) to 24 min (2 k-points, 8,621 bands, 260 eV screening cutoff) on 60 vCPUs (Intel Xeon), summing to 38 min.", "r²SCAN single point with band energies, 3 runs (40 atoms): from 12 s (12 k-points, bands at 3 k-points) to 51 s (48 k-points, bands at 53 k-points) on 16 vCPUs (Intel Xeon), summing to 90 s.", "r²SCAN DFPT permittivity and Born charges with their ground state (40 atoms, 18 k-points, 144-point k-mesh for the field's response in a reduced basis): 18 min on 16 vCPUs (Intel Xeon).", "BSE@r²SCAN singlet and triplet excitons with their ground state and RPA screening, 4 runs (40 atoms, 51 valence and 12 conduction bands, 716 empty bands in the screening, 50 eV screening cutoff): from 4.0 min (9 k-points) to 20 min (24 k-points) on 16 vCPUs (Intel Xeon), summing to 42 min.", "BSE@r²SCAN singlet and triplet excitons with their ground state and RPA screening (40 atoms, 9 k-points, 75 valence and 47 conduction bands, 2,337 empty bands in the screening, 110 eV screening cutoff): 30 min on 32 vCPUs (Intel Xeon).", "BSE@G₀W₀@r²SCAN singlet exciton with its quasiparticle energies and ground state (40 atoms, 12 k-points, 51 valence and 12 conduction bands, 2,025 empty bands in the screening, 100 eV screening cutoff): 2.0 h on 32 vCPUs (Intel Xeon).", "Together these used 134 vCPU-hours."]}}